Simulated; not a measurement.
{"formula": "NbAgIn2", "space_group": "P4/mmm", "property": "optical response and colour of a metal", "method": {"name": "r²SCAN", "program": "dft", "known_error": "In our tests on 21 metals, its reflectance near 633 nm missed the measured one by 4 percentage points in the median, but by 19 to 28 in copper, TiN and AuAl₂, and in an earlier test by 38 in VN."}, "notes": ["The spectrum is that of independent particles, without local fields or spin–orbit coupling. The free electrons' damping isn't calculated, but taken as 0.1 eV. The transitions between bands are smeared by 0.1 eV, and their lifetimes, which would smooth peaks and dips, are left out.", "A reflectance is a flat surface's at normal incidence, and the colour is that of its mirror reflection in daylight. They and ε are means over polarisations. The film is free-standing and has that mean ε, and the sunlight is AM1.5G. The sphere is far smaller than the wavelength, and a value for a range is a mean over photon energy.", "r²SCAN puts the filled d bands of Ag too high, so any transitions from them begin too low, in a true metal by some tenths of an eV.", "The lowest plasmon is taken as the first energy at which ε₁ rises through zero with an ε₂ under 2, or under 5 if that zero is sharp. The strongest peak of energy loss can lie far higher. Over 8 eV ε₁ often grazes zero, so the plasmon can be many eV wide, and another zero could have counted. Its energy hasn't been tested against measurement."], "structure": {"cell": {"a": 4.374, "c": 4.045}, "sites": [["Nb", "1a", 0, 0, 0], ["Ag", "1c", 0.5, 0.5, 0], ["In", "2e", 0, 0.5, 0.5]], "relaxed_in": "r²SCAN", "starting_structure": "a calculated one from the Alexandria database"}, "values": {"unscreened_plasma_energy_of_free_electrons_eV": 4.12, "least_unscreened_plasma_energy_over_polarisations_eV": 4.04, "polarisation_of_plasmon_and_onset": "none, as they are those of the mean ε", "lowest_plasmon_eV": 13.1, "interband_onset_eV": null, "reflectance_percent": {"450 nm": 46, "550 nm": 46, "633 nm": 45, "650 nm": 45}, "permittivity_at_633_nm": {"ε1": 9.3, "ε2": 16}, "interband_ε2": {"0.5 eV": 19, "0.75 eV": 16, "1 eV": 9.4, "1.25 eV": 14, "1.5 eV": 17, "2 eV": 16, "3 eV": 15, "5 eV": 14}, "colour_CIELAB": {"L*": 73, "a*": -1, "b*": 0, "C*": 1}, "sunlight_absorbed_by_an_opaque_piece_percent": 52, "daylight_through_a_10_nm_film_percent": 26, "width_of_hyperbolic_range_eV": 0.0, "absorption_of_a_small_sphere_in_water_um2_per_um3": {"400 to 700 nm": 11, "700 to 1350 nm": 6.1}, "mean_interband_ε2_from_800_to_2500_nm": 14}, "ground_state": {"method": "r²SCAN", "program": "dft", "energy_above_hull_meV_per_atom": 81, "magnetic_order": "none"}, "notes_on_the_results": {"notes": ["The free electrons' plasma energy is 4.12 eV (4.0 across c and 4.3 along c). The mean ε₁ first rises through zero at 0.98 eV, but with an ε₂ of 11 that is too damped to count as a plasmon. The lowest zero that is sharp, or has little loss, is the plasmon at 13.10 eV.", "Up to 8 eV, the mean ε₂ of the transitions between bands has local peaks of 17 at 2.6 eV and 20 at 4.1 eV. It is already over 1 at 0.3 eV, the lowest energy that is looked at, so no onset is given. A clear window, in which it stays under 1 just above the plasmon, is looked for only where the plasmon lies under 5 eV.", "At 633 nm, depending on the polarisation, it reflects 44% across c and 47% along c, a contrast of 4 points by the unrounded values.", "Between 0.5 and 5 eV, a small sphere of it in water absorbs with its most prominent peak at 0.97 eV, where its cross-section for each volume is 8.4 μm² per μm³ and ε is −1.4 + 11i for the polarisation that absorbs most. By 5 eV that cross-section has risen further, to 39. The sphere's plasmon needs ε₁ near −3.5 and a small ε₂.", "From 4.06 eV to 4.35 eV, ε₁ is negative for one polarisation and positive for another. But to count as hyperbolic it has to be larger in size than ε₂ in both, and no such range is 0.05 eV wide. Within that stretch it comes nearest at 4.17 eV, where ε is 2.6 + 19i across c and −2.6 + 20i along c."]}, "run_times": {"this_property": ["r²SCAN single point with independent-particle optics (4 atoms, 768 k-points, 384-point k-mesh for the optics, 59 bands, k·p interpolation between the k-points): 18 s on 4 vCPUs (AMD EPYC)."]}}